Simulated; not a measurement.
{"series": "Ions by the loss of O from As(O)X2, in the gas", "what_changes": "the ligand X", "about": "These values are gathered from the members' own records, and the series may have further members that aren't given here. A pair of members is compared in the methods that have both. The methods disagree on it if two put it in opposite orders, each by more than any stated margin, and it's otherwise too close to tell if one is within that margin. Signs are counted likewise. A percentage is null where the mean size is within the margin. Agreement between methods doesn't show that they're right.", "quantities": [{"quantity": "the threshold at 0 K of dissociative attachment, with the electron on what is lost, in eV", "methods_and_checks": ["A threshold is the least energy that an electron has to bring for the parts at rest, with no barrier or resonance calculated, and a negative one means that the step gives out energy. Single points in PySCF, in a triple-zeta basis with diffuse functions (quadruple zeta for CCSD(T)), on ωB97X-D3(BJ) structures, with a shared spin–orbit shift and, unless the value is vertical, zero-point energy. A member may never have been made. Each ion has the lowest form that any start reached. Other isomers weren't searched for, and may lie lower. Thresholds of attachment aren't checked against measurements."], "members": [{"member": "e⁻ + As(O)H2 → AsH2 + O⁻ (X = H)", "ωB97M-V": 1.79, "PBE0-D3(BJ)": 1.94, "r²SCAN-D4": 1.99, "B2GP-PLYP-D3(BJ)": 1.79, "CCSD(T)": 1.89}, {"member": "e⁻ + AsOF2 → AsF2 + O⁻ (X = F)", "ωB97M-V": 1.85, "PBE0-D3(BJ)": 1.99, "r²SCAN-D4": 2.12, "B2GP-PLYP-D3(BJ)": 1.8, "CCSD(T)": 2.0}, {"member": "e⁻ + AsOCl2 → AsCl2 + O⁻ (X = Cl)", "ωB97M-V": 1.73, "PBE0-D3(BJ)": 1.88, "r²SCAN-D4": 2.01, "B2GP-PLYP-D3(BJ)": 1.75, "CCSD(T)": 1.92}, {"member": "e⁻ + AsOBr2 → AsBr2 + O⁻ (X = Br)", "ωB97M-V": 1.79, "PBE0-D3(BJ)": 1.93, "r²SCAN-D4": 2.08, "B2GP-PLYP-D3(BJ)": 1.85, "CCSD(T)": 1.98}, {"member": "e⁻ + AsOI2 → AsI2 + O⁻ (X = I)", "ωB97M-V": 1.88, "PBE0-D3(BJ)": 2.02, "r²SCAN-D4": 2.17, "B2GP-PLYP-D3(BJ)": 1.98, "CCSD(T)": 2.08}, {"member": "e⁻ + AsO(OH)2 → As(OH)2 + O⁻ (X = OH, hydroxo)", "ωB97M-V": 2.05, "PBE0-D3(BJ)": 2.2, "r²SCAN-D4": 2.32, "B2GP-PLYP-D3(BJ)": 2.1, "CCSD(T)": 2.25}], "agreement": {"margin": 0.05, "all methods": {"on_each_member's_sign": {"agree": 6, "disagree": 0}, "on_each_pair's_order": {"agree": 8, "disagree": 0, "too_close_to_tell": 7}}, "PBE0-D3(BJ) against ωB97M-V": {"on_each_member's_sign": {"agree": 6, "disagree": 0}, "on_each_pair's_order": {"agree": 11, "disagree": 0, "too_close_to_tell": 4}, "mean_difference": 0.145, "mean_absolute_difference_as_percent_of_the_mean_size": 7.8, "mean_absolute_difference_in_changes_between_members_as_percent_of_their_mean_size": 4.7}, "r²SCAN-D4 against ωB97M-V": {"on_each_member's_sign": {"agree": 6, "disagree": 0}, "on_each_pair's_order": {"agree": 11, "disagree": 0, "too_close_to_tell": 4}, "mean_difference": 0.267, "mean_absolute_difference_as_percent_of_the_mean_size": 14.4, "mean_absolute_difference_in_changes_between_members_as_percent_of_their_mean_size": 26.9}, "B2GP-PLYP-D3(BJ) against ωB97M-V": {"on_each_member's_sign": {"agree": 6, "disagree": 0}, "on_each_pair's_order": {"agree": 9, "disagree": 0, "too_close_to_tell": 6}, "mean_difference": 0.03, "mean_absolute_difference_as_percent_of_the_mean_size": 2.5, "mean_absolute_difference_in_changes_between_members_as_percent_of_their_mean_size": 49.7}, "CCSD(T) against ωB97M-V": {"on_each_member's_sign": {"agree": 6, "disagree": 0}, "on_each_pair's_order": {"agree": 11, "disagree": 0, "too_close_to_tell": 4}, "mean_difference": 0.172, "mean_absolute_difference_as_percent_of_the_mean_size": 9.3, "mean_absolute_difference_in_changes_between_members_as_percent_of_their_mean_size": 33.7}}}, {"quantity": "the threshold at 0 K of dissociative ionisation, in eV", "methods_and_checks": ["A threshold is the least energy that an electron has to bring for the parts at rest, with no barrier or resonance calculated, and a negative one means that the step gives out energy. Single points in PySCF, in a triple-zeta basis with diffuse functions (quadruple zeta for CCSD(T)), on ωB97X-D3(BJ) structures, with a shared spin–orbit shift and, unless the value is vertical, zero-point energy. A member may never have been made. Each ion has the lowest form that any start reached. Other isomers weren't searched for, and may lie lower. The check that follows covers only the members that are marked as within it. On 16 measured thresholds of dissociative ionisation (of halomethanes, three hydrides and three carbonyls), ωB97M-V is off by a mean of 0.25 eV (2.1%), which passes the limit of 3% that was set beforehand, as do its trends."], "members": [{"member": "e⁻ + As(O)H2 → AsH2⁺ + O + 2 e⁻ (X = H)", "ωB97M-V": 12.57, "PBE0-D3(BJ)": 12.8, "r²SCAN-D4": 13.15, "B2GP-PLYP-D3(BJ)": 12.51, "CCSD(T)": 12.63}, {"member": "e⁻ + AsOF2 → AsF2⁺ + O + 2 e⁻ (X = F)", "ωB97M-V": 12.34, "PBE0-D3(BJ)": 12.51, "r²SCAN-D4": 12.76, "B2GP-PLYP-D3(BJ)": 12.23, "CCSD(T)": 12.42}, {"member": "e⁻ + AsOCl2 → AsCl2⁺ + O + 2 e⁻ (X = Cl)", "ωB97M-V": 11.8, "PBE0-D3(BJ)": 11.91, "r²SCAN-D4": 12.16, "B2GP-PLYP-D3(BJ)": 11.73, "CCSD(T)": 11.92}, {"member": "e⁻ + AsOBr2 → AsBr2⁺ + O + 2 e⁻ (X = Br)", "ωB97M-V": 11.67, "PBE0-D3(BJ)": 11.71, "r²SCAN-D4": 11.96, "B2GP-PLYP-D3(BJ)": 11.57, "CCSD(T)": 11.75}, {"member": "e⁻ + AsOI2 → AsI2⁺ + O + 2 e⁻ (X = I)", "ωB97M-V": 11.48, "PBE0-D3(BJ)": 11.44, "r²SCAN-D4": 11.68, "B2GP-PLYP-D3(BJ)": 11.32, "CCSD(T)": 11.47}, {"member": "e⁻ + AsO(OH)2 → As(OH)2⁺ + O + 2 e⁻ (X = OH, hydroxo)", "ωB97M-V": 10.98, "PBE0-D3(BJ)": 11.13, "r²SCAN-D4": 11.36, "B2GP-PLYP-D3(BJ)": 10.94, "CCSD(T)": 11.12}], "agreement": {"margin": 0.05, "all methods": {"on_each_member's_sign": {"agree": 6, "disagree": 0}, "on_each_pair's_order": {"agree": 15, "disagree": 0}}, "PBE0-D3(BJ) against ωB97M-V": {"on_each_member's_sign": {"agree": 6, "disagree": 0}, "on_each_pair's_order": {"agree": 15, "disagree": 0}, "mean_difference": 0.11, "mean_absolute_difference_as_percent_of_the_mean_size": 1.0, "mean_absolute_difference_in_changes_between_members_as_percent_of_their_mean_size": 16.7}, "r²SCAN-D4 against ωB97M-V": {"on_each_member's_sign": {"agree": 6, "disagree": 0}, "on_each_pair's_order": {"agree": 15, "disagree": 0}, "mean_difference": 0.372, "mean_absolute_difference_as_percent_of_the_mean_size": 3.1, "mean_absolute_difference_in_changes_between_members_as_percent_of_their_mean_size": 21.7}, "B2GP-PLYP-D3(BJ) against ωB97M-V": {"on_each_member's_sign": {"agree": 6, "disagree": 0}, "on_each_pair's_order": {"agree": 15, "disagree": 0}, "mean_difference": -0.09, "mean_absolute_difference_as_percent_of_the_mean_size": 0.8, "mean_absolute_difference_in_changes_between_members_as_percent_of_their_mean_size": 7.3}, "CCSD(T) against ωB97M-V": {"on_each_member's_sign": {"agree": 6, "disagree": 0}, "on_each_pair's_order": {"agree": 15, "disagree": 0}, "mean_difference": 0.0783, "mean_absolute_difference_as_percent_of_the_mean_size": 0.7, "mean_absolute_difference_in_changes_between_members_as_percent_of_their_mean_size": 8.7}}}, {"quantity": "the threshold at 0 K of dissociative attachment, with the electron on what remains, in eV", "methods_and_checks": ["A threshold is the least energy that an electron has to bring for the parts at rest, with no barrier or resonance calculated, and a negative one means that the step gives out energy. Single points in PySCF, in a triple-zeta basis with diffuse functions (quadruple zeta for CCSD(T)), on ωB97X-D3(BJ) structures, with a shared spin–orbit shift and, unless the value is vertical, zero-point energy. A member may never have been made. Each ion has the lowest form that any start reached. Other isomers weren't searched for, and may lie lower. Thresholds of attachment aren't checked against measurements."], "members": [{"member": "e⁻ + As(O)H2 → AsH2⁻ + O (X = H)", "ωB97M-V": 2.07, "PBE0-D3(BJ)": 2.14, "r²SCAN-D4": 2.32, "B2GP-PLYP-D3(BJ)": 2.04, "CCSD(T)": 2.06}, {"member": "e⁻ + AsOF2 → AsF2⁻ + O (X = F)", "ωB97M-V": 2.17, "PBE0-D3(BJ)": 2.29, "r²SCAN-D4": 2.59, "B2GP-PLYP-D3(BJ)": 2.1, "CCSD(T)": 2.25}, {"member": "e⁻ + AsOCl2 → AsCl2⁻ + O (X = Cl)", "note": "The methods disagree on the spin of AsCl2⁻: the triplet is lower in r²SCAN-D4, by up to 0.04 eV. The relaxed AsCl2⁻ is taken as the singlet in every method.", "ωB97M-V": 1.43, "PBE0-D3(BJ)": 1.59, "r²SCAN-D4": 1.89, "B2GP-PLYP-D3(BJ)": 1.42, "CCSD(T)": 1.52}, {"member": "e⁻ + AsOBr2 → AsBr2⁻ + O (X = Br)", "note": "The methods disagree on the spin of AsBr2⁻: the triplet is lower in PBE0-D3(BJ) and r²SCAN-D4, by up to 0.12 eV. The relaxed AsBr2⁻ is taken as the singlet in every method.", "ωB97M-V": 1.35, "PBE0-D3(BJ)": 1.51, "r²SCAN-D4": 1.83, "B2GP-PLYP-D3(BJ)": 1.38, "CCSD(T)": 1.42}, {"member": "e⁻ + AsOI2 → AsI2⁻ + O (X = I)", "note": "The methods disagree on the spin of AsI2⁻: the triplet is lower in PBE0-D3(BJ) and r²SCAN-D4, by up to 0.12 eV. The relaxed AsI2⁻ is taken as the singlet in every method.", "ωB97M-V": 1.24, "PBE0-D3(BJ)": 1.4, "r²SCAN-D4": 1.73, "B2GP-PLYP-D3(BJ)": 1.34, "CCSD(T)": 1.34}, {"member": "e⁻ + AsO(OH)2 → As(OH)2⁻ + O (X = OH, hydroxo)", "ωB97M-V": 2.74, "PBE0-D3(BJ)": 2.86, "r²SCAN-D4": 3.13, "B2GP-PLYP-D3(BJ)": 2.75, "CCSD(T)": 2.82}], "agreement": {"margin": 0.05, "all methods": {"on_each_member's_sign": {"agree": 6, "disagree": 0}, "on_each_pair's_order": {"agree": 13, "disagree": 0, "too_close_to_tell": 2}}, "PBE0-D3(BJ) against ωB97M-V": {"on_each_member's_sign": {"agree": 6, "disagree": 0}, "on_each_pair's_order": {"agree": 15, "disagree": 0}, "mean_difference": 0.132, "mean_absolute_difference_as_percent_of_the_mean_size": 7.2, "mean_absolute_difference_in_changes_between_members_as_percent_of_their_mean_size": 5.8}, "r²SCAN-D4 against ωB97M-V": {"on_each_member's_sign": {"agree": 6, "disagree": 0}, "on_each_pair's_order": {"agree": 15, "disagree": 0}, "mean_difference": 0.415, "mean_absolute_difference_as_percent_of_the_mean_size": 22.6, "mean_absolute_difference_in_changes_between_members_as_percent_of_their_mean_size": 14.2}, "B2GP-PLYP-D3(BJ) against ωB97M-V": {"on_each_member's_sign": {"agree": 6, "disagree": 0}, "on_each_pair's_order": {"agree": 13, "disagree": 0, "too_close_to_tell": 2}, "mean_difference": 0.005, "mean_absolute_difference_as_percent_of_the_mean_size": 2.3, "mean_absolute_difference_in_changes_between_members_as_percent_of_their_mean_size": 9.9}, "CCSD(T) against ωB97M-V": {"on_each_member's_sign": {"agree": 6, "disagree": 0}, "on_each_pair's_order": {"agree": 15, "disagree": 0}, "mean_difference": 0.0683, "mean_absolute_difference_as_percent_of_the_mean_size": 3.9, "mean_absolute_difference_in_changes_between_members_as_percent_of_their_mean_size": 5.8}}}]}